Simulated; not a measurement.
{"formula": "CuPCl", "space_group": "R-3m", "property": "refractive index and optical absorption", "method": {"name": "r²SCAN+rVV10 by independent particles, moved to HSE06's gap, without excitons, local fields, phonons or spin–orbit coupling", "program": "dft", "known_error": "In our tests on 54 crystals with direct gaps over 1.2 eV, it missed the refractive index measured below the gap by 3% on average, while Abbe numbers were about a quarter too high, and absorption near the edge was often only half the measured."}, "notes": ["Local fields would lower the index and the absorption most for light polarised perpendicular to its layers. In our tests on four layered semiconductors, that index less the one within the layers was 0.2 to 0.6 too high, so a large birefringence may be half the real one, and a small one many times too small or of the wrong sign.", "The onsets share the error of HSE06's gap. In our tests on 80 compounds of Cu or Ag, HSE06 missed the measured gap by 0.35 eV on average, and was usually too narrow.", "Coordinates of k are in the reciprocal axes of the conventional cell.", "The remaining notes are on the crystal's structure and ground state.", "r²SCAN+rVV10 puts Cu's and Ag's filled d levels too high, so such a compound's gap is typically 1 to 2 eV too narrow, and can close."], "caution": "Some of these results are doubtful; see the notes after them.", "values": {"refractive_index_at_long_wavelengths": 2.83, "electronic_permittivity": 8.03, "refractive_index_at_589_nm": 2.82, "refractive_index_at_589_nm_by_polarisation": {"across c": 2.63, "along c": 3.17}, "birefringence_at_long_wavelengths": 0.204, "birefringence_at_589_nm": 0.543, "abbe_number": null, "onset_of_direct_absorption_at_1_per_μm_eV": 1.45, "onset_above_band_gap_eV": 0.67, "onset_of_direct_absorption_at_10_per_μm_eV": 1.59, "direct_absorption_at_589_nm_per_μm": 13, "efficiency_of_an_ideal_solar_cell_0.5_μm_thick_by_direct_absorption_percent": 13.6}, "structure": {"cell": {"a": 3.449, "c": 32.422}, "sites": [["Cu", "6c", 0, 0, 0.0832], ["P", "6c", 0, 0, 0.1484], ["Cl", "6c", 0, 0, 0.3805]], "relaxed_in": "r²SCAN+rVV10", "starting_structure": "a guess, made by putting other elements into another crystal's structure, and relaxing or resizing it with learned potentials"}, "ground_state": {"method": "r²SCAN+rVV10", "program": "dft", "energy_above_hull_meV_per_atom": 0, "magnetic_order": "none"}, "notes_on_the_results": {"notes": ["Every transition is moved up by 0.66 eV, which makes the least direct gap 1.45 eV, as in HSE06. The band gap in HSE06 is 0.78 eV, and without phonons nothing is absorbed between the two.", "The transition across r²SCAN+rVV10's least direct gap, at a point near k = (0, 0.26, 1.01), is weak: its Kane energy 2|p|²/m is 0.16 eV, as a mean over polarisations (0.06 across c and 0.36 along c). No transition at that point up to 3.0 eV higher has a mean Kane energy of 1 eV.", "The polarisations' onsets lie close together: their spread, from where one reaches 1 per μm to where all do, is 0.03 eV.", "Up to 8 eV, the mean ε₂, smoothed by 0.1 eV, has peaks of 5.3 at 1.7 eV, 7.5 at 4.7 eV and 9.5 at 5.5 eV.", "Light of 589 nm lies above the direct gap, so the index there is the real part of a complex one, which we haven't tested and which can change fast with the wavelength. The mean index rises by 0.0891 from 656 to 486 nm, for an Abbe number of 20.4, which doesn't count, since the crystal absorbs at or near those wavelengths.", "Sunlight (AM1.5G) offers 55.8 mA/cm² above the band gap of 0.78 eV, of which a film 500 nm thick on a mirror, with no reflection at its front, absorbs 30.6 by direct transitions. With only the radiative loss of a perfect absorber with that gap, a film's efficiency would be 13.6%. With so indirect a gap a real film also absorbs with a phonon's help, as silicon does, and could be far more efficient.", "The remaining notes are on the crystal's structure and ground state.", "The crystal's relaxation began in space group C2/m with 6 atoms in the primitive cell, and ended within 0.03 Å of the higher symmetry of space group R-3m."]}, "run_times": {"this_property": ["HSE06 single point with band energies (6 atoms, 128 k-points, bands at 4 k-points): 17 s on 16 vCPUs (Intel Xeon).", "HSE06 single point (6 atoms, 128 k-points): 32 s on 16 vCPUs (Intel Xeon).", "r²SCAN+rVV10 single point with independent-particle optics (6 atoms, 300 k-points, 54 bands, k·p interpolation between the k-points): 54 s on 4 vCPUs (Intel Xeon).", "r²SCAN+rVV10 single point with independent-particle optics (6 atoms, 300 k-points, 1 k-point for the optics, 9 empty bands): 33 s on 4 vCPUs (Intel Xeon).", "Together these used 19 vCPU-minutes."]}}